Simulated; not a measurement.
{"fragment": "Cl", "formula": "Cl", "face": "CoSi₂(111)", "about": "Part of a network of reactions for the thermal atomic layer deposition of CoSi2 on itself. The slab was cut from the crystal at rev-vdW-DF2's lattice (a = 5.349 Å), and is 10.7 Å thick, with its lowest 50% of atoms held and Si outermost. In rev-vdW-DF2 it had the lowest surface energy of 18 endings of 9 low-index faces that aren't polar, each in its smallest cell, at chemical potentials midway between those of the film's equilibria with its two neighbouring solids. In rev-vdW-DF2's tests of this slab with Cl, CO and an adatom, a finer k-mesh than the energies' moved an energy of adsorption by up to 0.02 eV (1.6%), a wider cell (where the site was the same) by 0.01 eV (1.2%), and more held layers by 0.09 eV (7.5%), where the percentages are of those energies' mean size.", "method": "Plane-wave PAW DFT. rev-vdW-DF2 made the structures and vibrations, from starts that learned potentials proposed, and r²SCAN+rVV10, optB88-vdW and RPBE are single points on those structures. optB88-vdW is close kin to rev-vdW-DF2, so their agreement shows little, and RPBE has no dispersion, so it binds large fragments too weakly. A star marks what is adsorbed. Each fragment is alone in its cell on a clean face, where a film that grows is crowded and rough. Energies are electronic, with no zero-point energy unless they say so. The slab is Co36Si72, with its lowest 54 atoms held, in a cell of 1.12 nm² by 25 Å, with a dipole correction. Its k-mesh is 2×2 shifted for structures and 3×3 shifted for energies, which are extrapolated from a Gaussian smearing of 0.2 eV. Each energy had a search for lower electronic states. rev-vdW-DF2's also tested for a magnet, and the other methods have spin only where it found one. Free molecules and solids were relaxed in rev-vdW-DF2 too, in cells and meshes of their own, and each method has one cutoff for them and the slab. Atoms count as bonded within 1.22 times the sum of their covalent radii plus 0.1 Å, and hollows of different stacking aren't told apart. Wavenumbers are with the slab held still, so by the reduced mass the stretch of a bond to one of its atoms is too low, by up to about half where that atom is much the lighter.", "search": "The learned potential PET-MAD relaxed 32 starts, which were made by docking it at random sites. Another learned potential relaxed 48 more starts. DFT relaxed 2 of the proposed structures.", "known_errors": ["Against 9 binding energies of H, O and small molecules on Ru, Rh and Ir, derived from measurements, the mean absolute error was 0.33 eV (29% of the mean size) in rev-vdW-DF2, 0.49 (43%) in r²SCAN+rVV10, 0.33 (29%) in optB88-vdW and 0.29 (25%) in RPBE. In rev-vdW-DF2, all of them were too strong. RPBE's error is mostly that of NH₃ and two alkanes, which it binds too weakly or not at all. In rev-vdW-DF2, 7 differences between them of over 0.2 eV (0.61 on average) were 25% off, and 100% had the right sign. So rev-vdW-DF2 missed our pass mark (0.2 eV and 25%, with differences under 50% off and 85% right in sign). Trends between faces are barely tested. No measured case had a halogen, a precursor or a large ligand, or was on Mo or a compound.", "A random 75 early fragments were searched again, about three times as hard and from another seed. In rev-vdW-DF2 that found a state over 0.1 eV lower (3% of a mean formation energy) in 6 of them, by at most 0.8 eV. The larger ones among them had had about 50 to 65 starts on PET-MAD, where later ones have 112."], "adsorption_energy_eV": {"reaction": "Cl(g) → Cl*", "unpaired_electrons_in_the_gas": 1, "rev-vdW-DF2": -3.22, "r²SCAN+rVV10": -3.37, "optB88-vdW": -3.16, "RPBE": -2.75, "range": "0.62 eV, 20% of their mean size (0.21 eV without RPBE)", "signs": "agree"}, "formation_energy_eV": {"reaction": "HCl(g) → Cl* + 0.5 H2(g)", "rev-vdW-DF2": -0.94, "r²SCAN+rVV10": -1.1, "optB88-vdW": -0.96, "RPBE": -0.55, "range": "0.55 eV, 62% of their mean size (0.16 eV without RPBE)", "signs": "agree"}, "desorption": {"about": "Whole, by detailed balance with an ideal gas, assuming that every collision sticks with no barrier, on 15 sites a nm². It may react sooner. The adsorbate's atoms vibrate harmonically on a rigid slab, with imaginary modes and those under 50 cm⁻¹ raised to that, which understates the entropy of what is loosely bound.", "°C": [200, 300, 400], "rev-vdW-DF2_zero_point_change_on_adsorbing_eV": 0.03, "free_energy_of_adsorption_at_10_Pa_eV": {"rev-vdW-DF2": [-2.22, -2.01, -1.81], "r²SCAN+rVV10": [-2.37, -2.16, -1.95], "optB88-vdW": [-2.16, -1.95, -1.74], "RPBE": [-1.75, -1.54, -1.33]}, "log10_rate_constant_per_s": {"rev-vdW-DF2": [-19.5, -13.6, -9.5], "r²SCAN+rVV10": [-21.1, -14.9, -10.6], "optB88-vdW": [-18.8, -13.1, -9.0], "RPBE": [-14.5, -9.4, -5.9], "range": [6.6, 5.5, 4.7], "range_without_RPBE": [2.3, 1.8, 1.6]}}, "in_rev-vdW-DF2": {"bonded": "Cl to 1 Co and 1 Si", "bonds_to_the_slab_Å": {"Cl1–Si(s)": [2.21], "Cl1–Co(s)": [2.42]}, "bader_charge_e": -0.63, "work_function_eV": {"clean": 5.15, "with_it": 5.11}, "d_band_centre_of_the_bonded_atoms_when_clean_eV": -1.26, "largest_move_of_a_slab_atom_Å": 0.15, "wavenumbers_cm-1": "98 123 253", "poses_and_their_eV_above_it_on_the_structures_mesh": [["Cl to 1 Co and 1 Si", 0.0], ["Cl to 1 Si", 0.01]], "structure_Å": "Cl1 0.00 0.00 1.71; Co(s) -0.79 0.45 -0.53; Si(s) 1.22 -0.70 0.01"}, "run_times": ["a search for a fragment's poses with the learned potential PET-MAD (109 atoms): 85 s on 16 vCPUs (AMD EPYC).", "relaxations with a learned potential, and not DFT (109 atoms): 2 s on one shared H100.", "rev-vdW-DF2 relaxation of a slab, 3 runs (108 to 109 atoms): 32 to 67 s each on 16 vCPUs (AMD EPYC).", "rev-vdW-DF2 single point on a slab, with a search for lower electronic states, 4 runs (108 to 109 atoms): 21 to 389 s each on 16 vCPUs (AMD EPYC).", "r²SCAN+rVV10 single point on a slab, with a search for lower electronic states, 2 runs (108 to 109 atoms): 135 to 206 s each on 16 vCPUs (AMD EPYC).", "optB88-vdW single point on a slab, with a search for lower electronic states, 2 runs (108 to 109 atoms): 38 to 77 s each on 16 vCPUs (AMD EPYC).", "RPBE single point on a slab, with a search for lower electronic states, 2 runs (108 to 109 atoms): 31 to 58 s each on 16 vCPUs (AMD EPYC).", "rev-vdW-DF2 force constants of an adsorbate by finite differences in the DFT code (109 atoms): 120 s on 16 vCPUs (AMD EPYC)."]}